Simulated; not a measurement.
{"series": "F on the dangling bonds in a stack of Al₂O₃ on In-terminated InAs(001)", "what_changes": "the site", "about": "These values are gathered from the members' own records, and the series may have further members that aren't given here. A pair of members is compared in the methods that have both. The methods disagree on it if two put it in opposite orders, each by more than any stated margin, and it's otherwise too close to tell if one is within that margin. Signs are counted likewise. A percentage is null where the mean size is within the margin. Agreement between methods doesn't show that they're right.", "quantities": [{"quantity": "the binding energy against the free atoms or radicals, in eV, with the Fermi level at mid-gap in InAs", "methods_and_checks": ["Plane-wave PAW DFT, with waves that fade out about a cutoff of 510 eV and end at 561, the one k-point (¼, ¼, ¼) and 0.01 eV of Gaussian smearing. The meta-GGA r²SCAN and the screened hybrid HSE06 each relaxed all the atoms, at a fixed lattice. The learned potential PET-MAD proposed the forms. Each defect is in its lowest held charge, and a group such as OH is whole unless a note says otherwise. A layer's band edges are calculated apart, in the same functional on a k-mesh, and lined up by the potential at its inner atoms. They are the bulk material's, and lack a thin layer's confinement, though a monolayer's are those of the lone sheet. A crystal's have r²SCAN's shift from spin–orbit coupling, which nothing else has, and a glass's lie in the tails of its bands. Against 10 measured activation energies of H₂'s reaction with dangling bonds and of the H's loss, with zero-point terms, HSE06 was 0.35 eV off on average (16% of their size). That missed our marks, but beat predicting no change between like cases. The others' mean misses were: HISS 0.36 eV (17%), r²SCAN 0.39 eV (18%). At the Si and Ge of a channel, its barriers counted from H₂ in the gas were on average 0.33 eV too low (21%), and its energies to free an H atom 0.48 eV too high (18%). Some of the measured barriers count from H₂ dissolved in the oxide, which could move that first error by 0.1 eV (6%) either way. Those are all in Si, SiGe, SiC or SiO₂, and no other material's, passivant's or step's energy was checked. r²SCAN's anharmonic X–H stretches were on average 2.6% from 12 measured ones, some of them on free surfaces. That failed our check, as it did no better between like cases than predicting no change. Against 10 measured levels of dangling bonds at Si and SiC under SiO₂, HSE06 was 0.58 eV off on average (28% of the gap). That failed our check, as it did no better between like cases than predicting no change. On Si its +1/0 levels were on average 0.31 eV too low (28%), and its 0/−1 levels 0.13 eV too high (12%). On SiC those of a C adatom over a second-layer C, which may not be the measured centre, were 2.01 eV too high (62%). Against 46 measured levels of main-group defects in bulk crystals, placed in the middle of such stacks' channels, HSE06 gave a value for 43, and was 0.13 eV off on average (7% of the gap). That missed our marks, but beat predicting no change between like cases. Against 24 measured levels of transition metals placed likewise, HSE06 was 0.18 eV off on average (13% of the gap). That passed our check. Against 9 measured levels in insulators, which are less surely assigned, HSE06 gave a value for 7, and was 0.54 eV off on average (8% of the insulator's calculated gap), mostly too low. That missed our marks, but beat predicting no change between like cases. Against 36 measured valence offsets at insulators, HSE06 was 0.73 eV off on average (36% of their size), mostly too low. That missed our marks, but beat predicting no change between like cases. HSE06's isotropic hyperfine couplings were a median of 22% from 9 measured ones. That missed our marks, but beat predicting no change between like cases. For Al₂O₃ on In-terminated InAs(001), the HSE06 barrier for holes from InAs into amorphous Al₂O₃, as a mean over its interfaces, is 0.59 eV (22%) under the median of 2 laboratories' measurements. For Al₂O₃ on In-terminated InAs(001), the HSE06 barrier for electrons from the valence edge of InAs into amorphous Al₂O₃, as a mean over its interfaces, is 0.10 eV (3%) under the median of 2 laboratories' measurements. "], "members": [{"member": "a dangling bond on In, backed by two As and one O, at H112, 0.5 Å into the InAs from interface 2, the lower cation-terminated (001) face of InAs under Al₂O₃", "note": "At mid-gap HSE06 has the charge +1 when bare, and 0 with the passivant. The stack was built round an H atom at this site, so a larger passivant may have less room than one that was there as the insulator grew. In HSE06 the passivant isn't only a cap, as it also bonds to other atoms: in charge 0, Al182. Such a charge's energies aren't those of one bond. Bare: In r²SCAN charge +1 lies 0.58 eV lower, by its relaxation alone, once the defect has moved to a site nearby, which isn't counted here. ", "HSE06": 3.91, "HISS": 4.21, "r²SCAN": 4.21}, {"member": "a dangling bond on In, backed by two As and two O, at H100, 1.0 Å into the InAs from interface 1, the upper cation-terminated (001) face of InAs under Al₂O₃", "note": "At mid-gap HSE06 has the charge +1 when bare, and 0 with the passivant. The stack was built round an H atom at this site, so a larger passivant may have less room than one that was there as the insulator grew. In HSE06 the passivant isn't only a cap, as it also bonds to other atoms: in charge 0, Al200. Such a charge's energies aren't those of one bond.", "HSE06": 3.24, "HISS": 3.38}], "agreement": {"margin": 0.05, "all methods": {"on_each_member's_sign": {"agree": 2, "disagree": 0}, "on_each_pair's_order": {"agree": 1, "disagree": 0}}, "HISS against HSE06": {"on_each_member's_sign": {"agree": 2, "disagree": 0}, "on_each_pair's_order": {"agree": 1, "disagree": 0}, "mean_difference": 0.22, "mean_absolute_difference_as_percent_of_the_mean_size": 6.2, "mean_absolute_difference_in_changes_between_members_as_percent_of_their_mean_size": 23.9}}}, {"quantity": "the energy that passivation takes up, in eV, with atoms exchanged with their elements and the Fermi level at mid-gap in InAs", "methods_and_checks": ["Plane-wave PAW DFT, with waves that fade out about a cutoff of 510 eV and end at 561, the one k-point (¼, ¼, ¼) and 0.01 eV of Gaussian smearing. The meta-GGA r²SCAN and the screened hybrid HSE06 each relaxed all the atoms, at a fixed lattice. The learned potential PET-MAD proposed the forms. Each defect is in its lowest held charge, and a group such as OH is whole unless a note says otherwise. A layer's band edges are calculated apart, in the same functional on a k-mesh, and lined up by the potential at its inner atoms. They are the bulk material's, and lack a thin layer's confinement, though a monolayer's are those of the lone sheet. A crystal's have r²SCAN's shift from spin–orbit coupling, which nothing else has, and a glass's lie in the tails of its bands. Against 10 measured activation energies of H₂'s reaction with dangling bonds and of the H's loss, with zero-point terms, HSE06 was 0.35 eV off on average (16% of their size). That missed our marks, but beat predicting no change between like cases. The others' mean misses were: HISS 0.36 eV (17%), r²SCAN 0.39 eV (18%). At the Si and Ge of a channel, its barriers counted from H₂ in the gas were on average 0.33 eV too low (21%), and its energies to free an H atom 0.48 eV too high (18%). Some of the measured barriers count from H₂ dissolved in the oxide, which could move that first error by 0.1 eV (6%) either way. Those are all in Si, SiGe, SiC or SiO₂, and no other material's, passivant's or step's energy was checked. r²SCAN's anharmonic X–H stretches were on average 2.6% from 12 measured ones, some of them on free surfaces. That failed our check, as it did no better between like cases than predicting no change. Against 10 measured levels of dangling bonds at Si and SiC under SiO₂, HSE06 was 0.58 eV off on average (28% of the gap). That failed our check, as it did no better between like cases than predicting no change. On Si its +1/0 levels were on average 0.31 eV too low (28%), and its 0/−1 levels 0.13 eV too high (12%). On SiC those of a C adatom over a second-layer C, which may not be the measured centre, were 2.01 eV too high (62%). Against 46 measured levels of main-group defects in bulk crystals, placed in the middle of such stacks' channels, HSE06 gave a value for 43, and was 0.13 eV off on average (7% of the gap). That missed our marks, but beat predicting no change between like cases. Against 24 measured levels of transition metals placed likewise, HSE06 was 0.18 eV off on average (13% of the gap). That passed our check. Against 9 measured levels in insulators, which are less surely assigned, HSE06 gave a value for 7, and was 0.54 eV off on average (8% of the insulator's calculated gap), mostly too low. That missed our marks, but beat predicting no change between like cases. Against 36 measured valence offsets at insulators, HSE06 was 0.73 eV off on average (36% of their size), mostly too low. That missed our marks, but beat predicting no change between like cases. HSE06's isotropic hyperfine couplings were a median of 22% from 9 measured ones. That missed our marks, but beat predicting no change between like cases. For Al₂O₃ on In-terminated InAs(001), the HSE06 barrier for holes from InAs into amorphous Al₂O₃, as a mean over its interfaces, is 0.59 eV (22%) under the median of 2 laboratories' measurements. For Al₂O₃ on In-terminated InAs(001), the HSE06 barrier for electrons from the valence edge of InAs into amorphous Al₂O₃, as a mean over its interfaces, is 0.10 eV (3%) under the median of 2 laboratories' measurements. "], "members": [{"member": "a dangling bond on In, backed by two As and one O, at H112, 0.5 Å into the InAs from interface 2, the lower cation-terminated (001) face of InAs under Al₂O₃", "note": "At mid-gap HSE06 has the charge +1 when bare, and 0 with the passivant. The stack was built round an H atom at this site, so a larger passivant may have less room than one that was there as the insulator grew. In HSE06 the passivant isn't only a cap, as it also bonds to other atoms: in charge 0, Al182. Such a charge's energies aren't those of one bond. Bare: In r²SCAN charge +1 lies 0.58 eV lower, by its relaxation alone, once the defect has moved to a site nearby, which isn't counted here. ", "HSE06": -3.13, "HISS": -3.56, "r²SCAN": -3.36}, {"member": "a dangling bond on In, backed by two As and two O, at H100, 1.0 Å into the InAs from interface 1, the upper cation-terminated (001) face of InAs under Al₂O₃", "note": "At mid-gap HSE06 has the charge +1 when bare, and 0 with the passivant. The stack was built round an H atom at this site, so a larger passivant may have less room than one that was there as the insulator grew. In HSE06 the passivant isn't only a cap, as it also bonds to other atoms: in charge 0, Al200. Such a charge's energies aren't those of one bond.", "HSE06": -2.46, "HISS": -2.73}], "agreement": {"margin": 0.05, "all methods": {"on_each_member's_sign": {"agree": 2, "disagree": 0}, "on_each_pair's_order": {"agree": 1, "disagree": 0}}, "HISS against HSE06": {"on_each_member's_sign": {"agree": 2, "disagree": 0}, "on_each_pair's_order": {"agree": 1, "disagree": 0}, "mean_difference": -0.35, "mean_absolute_difference_as_percent_of_the_mean_size": 12.5, "mean_absolute_difference_in_changes_between_members_as_percent_of_their_mean_size": 23.9}}}]}